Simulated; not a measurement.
{"what": "the N 1s and Ti 2p XPS lines at a defect", "defect": "interstitial H", "place": "3.6 Å inside the electrode from interface 2", "stack": "amorphous Al₂O₃ between TiN(001) electrodes", "model": "The clean cell has 300 atoms and an area of 116 Å², with sides of 10.8 and 10.8 Å. It repeats the electrode and the oxide with no vacuum, so it's a shorted capacitor with two interfaces, whose outer planes of metal are 17.5 Å apart. The electrode is 5 atomic planes of rock-salt TiN(001). It has r²SCAN's lattice. The oxide has its exact formula, with no further oxygen for the electrode. So thin a glass lies partly in layers along the electrodes. In r²SCAN this glass's bands lie about 0.6 eV lower in its middle than near its faces, which a charged defect feels. The learned potential PET-MAD melted the oxide and cooled it over 19 ps to its bulk's density, with springs that kept the electrode whole and the layers from mixing. r²SCAN took one of 3 such stacks, in which less space charge was frozen than in the lowest, tried 14 local disturbances on it (none of the last round lowered it by over 0.06 eV), and relaxed its atoms and period. It is one model, and a real interface has many structures. A barrier comes from a straight line through the oxide's inner potentials, extended towards the metal, though in a glass they can bend. ", "method": "XPS binding energies by ΔSCF in VASP 6.6.1, with plane waves to 420 eV and PAW potentials, in the meta-GGA r²SCAN, the meta-GGA LAK and the GGA PBEsol, each self-consistent. A binding energy is the total energy with one core electron taken from one atom, less the ground state's, with the atoms held. The valence electrons relax about the hole. The hole is spherical and has no spin, and the other core electrons are frozen, so there are no multiplets, spin–orbit splittings, satellites or widths. The structures were relaxed beforehand in our DFT code's r²SCAN. The runs have the one k-point (¼, ¼, 0), 0.2 eV of Gaussian smearing and no spin. The electron goes to the Fermi level, so the cell stays neutral. The hole's periodic images are removed by this study's own model of a Gaussian charge between grounded plates, with the oxide's calculated optical permittivity. The metal's electrons screen the hole, partly on its own atom, whose gain is counted in the bands within about 1 eV of the Fermi level. Holes are made only in the metal and within about 5.5 Å of it, since in so small a cell a further one and its images can pull the oxide's conduction band down to the Fermi level. The defect has the lowest form that a search found near its site, from starts that were built by rule or proposed by learned potentials. It's named as it was built, and its bonds show what it became. Only a few of the added and near atoms have a hole. Most near ones were picked for a bond to an added atom or for the largest change of their potential in our DFT code, so they aren't typical. The Fermi level sets its charge. Its own images are removed by that model too, with the static permittivity and a charge that is fitted to the far atoms' levels. The PAW files are Al_GW, H, N, O and Ti_sv. Where mixing didn't settle, a run went on by direct minimisation, and any error from FEXCP is that first try's.", "known_errors": "Against measurements, this study's HSE06 values (r²SCAN's at metals) were off on average by 0.32 eV (28.4%) in 55 shifts of atoms at interfaces or defects (with the right sign in 50 of the 51 of 0.3 eV or more), 0.33 eV (12.1%) in 16 shifts between layers (with the right sign in 16 of the 16 of 0.3 eV or more) and 0.42 eV (42% of a typical shift of 1 eV) in 38 lines counted from another element's or from a metal's Fermi level. Our marks are 25% with nine right signs in ten for each of the first two groups, and 0.5 eV for the third. By those, the first misses. Without GeO₂'s values, whose miss led us to change Ge's PAW file, the first group was 0.29 eV (26.6%) off, and the first misses. 49 more measured values have no calculated one. A measured peak's assignment to a bonding is itself often inferred, and some were measured on another shell, as Ga's and Ge's 3d. As a test of the frozen core, HSE06's shifts between gas molecules were set against all-electron ΔSCF in PySCF: N 1s was, on average over 5 shifts, 0.07 eV (2%) off; Ti 2p was, in one shift, 0.29 eV (7%) too large. The oxide's binding energies include this model's interface dipole, and are probably too high: against 18 measurements, such stacks' barriers for electrons in our DFT code's HSE06 were 0.8 eV off on average (25%) with oxidised interfaces and 1.3 eV (42%) with stoichiometric ones, mostly too low. In r²SCAN, in two stacks on Ru, a 4 × 4 mesh of k-points lowered the metal's line by 0.12 to 0.13 eV, which can be most of a metal atom's shift, and six of the oxide's by up to 0.06 eV (6% of a shift of 1 eV). In four stacks, twice the area moved eight of the oxide's lines by −0.07 to +0.12 eV. It raised most those whose hole draws part of an electron into the oxide, as happens where the barrier is low. ", "notes": ["In r²SCAN this glass's bands lie about 0.6 eV lower in its middle than near its faces, which a charged defect feels. "], "conventions": "A shift is positive where the binding energy is higher, and counts from a layer's mean line in the clean stack: N 1s and Ti 2p from that of the electrode. A mean line is that of the layer's regular inner atoms, with their mean initial state and the mean screening of up to three of them. In the oxide they are those 3 to 5.5 Å from the metal, which screens them more than it would a thick film, and so unevenly that this zero is uncertain by a few tenths of an eV. A shift's initial-state part is that of the core's Kohn–Sham level in the ground state, and its final-state part is the rest, which comes from how the hole is screened. Each binding energy is calculated as a difference from the same line in a gas, and put on an absolute scale by the measured N 1s at 405.56 eV in NH₃ (as given in Huang, J. Chem. Theory Comput., 20, 7990, 2024) and Ti 2p₃/₂ at 465.4 eV in TiCl₄ (as given in Kahk, Faraday Discuss., 236, 364, 2022). A shift uses no measured value. Bader charges are our DFT code's, in r²SCAN, without the hole. Atoms keep their numbers in the clean stack. A depth counts from the plane that divides two layers, which an interface's own atoms can lie on either side of. Added atoms follow the last. A change is an atom's binding energy with the defect, less its own in the clean stack. Places in Å count from the defect's centre, with z across the layers.", "mean_lines_of_the_clean_stack": [{"line": "Ti 2p", "layer": "electrode", "inner_atoms": 13, "of_which_a_hole_counts_in_the_mean": 1, "shift_eV": "the zero", "Ti 2p₃/₂ binding energy from the Fermi level, eV": {"r²SCAN": 455.18, "LAK": 455.05, "PBEsol": 455.61}, "standard_deviation_of_their_initial_state_shifts_in_PBEsol_eV": 0.02}, {"line": "N 1s", "layer": "electrode", "inner_atoms": 13, "of_which_a_hole_counts_in_the_mean": 1, "shift_eV": "the zero", "N 1s binding energy from the Fermi level, eV": {"r²SCAN": 397.13, "LAK": 397.06, "PBEsol": 397.37}, "standard_deviation_of_their_initial_state_shifts_in_PBEsol_eV": 0.02}], "the_same_atoms_in_the_clean_stack": [{"atom": "N70", "place": "4.2 Å into the electrode from the electrode's outer plane at interface 2", "bonds_angstrom": {"Ti73": 2.115, "Ti74": 2.115, "Ti64": 2.116, "Ti77": 2.116, "Ti102": 2.137, "Ti50": 2.147}, "bader_charge": -1.82, "N 1s shift, eV": {"r²SCAN": -0.02, "LAK": -0.02, "PBEsol": -0.02}, "parts_of_PBEsol's_shift_eV": {"initial_state": -0.01, "final_state": -0.01}, "N 1s binding energy from the Fermi level, eV": {"r²SCAN": 397.11, "LAK": 397.04, "PBEsol": 397.35}}, {"atom": "Ti50", "place": "2.0 Å into the electrode from the electrode's outer plane at interface 2", "bonds_angstrom": {"N40": 2.109, "N30": 2.114, "N47": 2.119, "N39": 2.123, "N70": 2.147, "N18": 2.161}, "bader_charge": 1.81, "Ti 2p shift, eV": {"r²SCAN": -0.08, "LAK": -0.09, "PBEsol": -0.06}, "parts_of_PBEsol's_shift_eV": {"initial_state": -0.01, "final_state": -0.05}, "Ti 2p₃/₂ binding energy from the Fermi level, eV": {"r²SCAN": 455.1, "LAK": 454.96, "PBEsol": 455.55}}], "with_the_defect": [{"place": "3.6 Å into the electrode from the electrode's outer plane at interface 2", "new_bonds_angstrom": {"Ti50–H301": 1.92, "Ti64–H301": 1.93, "N70–H301": 1.04, "Ti74–H301": 1.93}, "atoms_with_a_hole": [{"atom": "N70", "which": "bonded to the added H", "place": "4.2 Å into the electrode from the electrode's outer plane at interface 1", "bonds_angstrom": {"H301": 1.043, "Ti73": 2.142, "Ti77": 2.143, "Ti102": 2.158}, "bader_charge": -1.61, "N 1s shift, eV": {"r²SCAN": 0.85, "LAK": 0.92, "PBEsol": 0.71}, "parts_of_PBEsol's_shift_eV": {"initial_state": 0.43, "final_state": 0.28}, "N 1s binding energy from the Fermi level, eV": {"r²SCAN": 397.98, "LAK": 397.98, "PBEsol": 398.08}, "change_eV": {"r²SCAN": 0.87, "LAK": 0.94, "PBEsol": 0.73}, "parts_of_PBEsol's_change_eV": {"initial_state": 0.44, "final_state": 0.29}}, {"atom": "Ti50", "which": "bonded to the added H", "place": "1.9 Å into the electrode from the electrode's outer plane at interface 2", "bonds_angstrom": {"H301": 1.917, "N18": 2.041, "N47": 2.09, "N39": 2.093, "N40": 2.154, "N30": 2.159}, "bader_charge": 1.75, "Ti 2p shift, eV": {"r²SCAN": -0.28, "LAK": -0.29, "PBEsol": -0.24}, "parts_of_PBEsol's_shift_eV": {"initial_state": -0.18, "final_state": -0.06}, "Ti 2p₃/₂ binding energy from the Fermi level, eV": {"r²SCAN": 454.9, "LAK": 454.76, "PBEsol": 455.36}, "change_eV": {"r²SCAN": -0.2, "LAK": -0.2, "PBEsol": -0.18}, "parts_of_PBEsol's_change_eV": {"initial_state": -0.17, "final_state": -0.01}}], "near_atoms_angstrom": {"H301": [0.0, 0.0, 0.0], "N70": [0.68, -0.47, 0.63], "Ti50": [0.7, -0.49, -1.71], "Ti74": [0.26, 1.78, 0.69], "Ti64": [-1.56, -0.93, 0.67], "N40": [0.26, 1.61, -1.51], "N30": [-1.41, -0.87, -1.5], "N54": [-1.83, 1.2, 0.62], "Ti34": [-1.82, 1.18, -1.49], "Ti73": [2.78, -0.02, 0.6], "Ti77": [1.07, -2.58, 0.6], "Ti102": [0.66, -0.43, 2.79], "N47": [1.07, -2.53, -1.49], "N62": [2.32, 2.05, 0.61], "N39": [2.74, -0.04, -1.56], "N59": [-1.02, -2.95, 0.63], "N92": [0.24, 1.64, 2.75]}, "PBEsol's initial-state changes of the near atoms' lines, with no hole, eV": {"N70 1s": 0.44, "Ti50 2p": -0.17, "Ti74 2p": -0.12, "Ti64 2p": -0.1, "N40 1s": 0.03, "N30 1s": 0.04, "N54 1s": 0.06, "Ti34 2p": 0.09, "Ti73 2p": 0.02, "Ti77 2p": 0.03, "Ti102 2p": -0.01, "N47 1s": 0.03, "N62 1s": 0.05, "N39 1s": 0.05, "N59 1s": 0.03, "N92 1s": 0.07}}], "agreement_of_the_functionals_on_the_changes": {"margin": 0.1, "all methods": {"on_each_atom's_sign": {"agree": 2, "disagree": 0}, "on_each_pair's_order": {"agree": 1, "disagree": 0}}, "LAK against r²SCAN": {"on_each_atom's_sign": {"agree": 2, "disagree": 0}, "on_each_pair's_order": {"agree": 1, "disagree": 0}, "mean_difference": 0.035, "mean_absolute_difference_as_percent_of_the_mean_size": 6.5, "mean_absolute_difference_in_changes_between_atoms_as_percent_of_their_mean_size": 6.5}, "PBEsol against r²SCAN": {"on_each_atom's_sign": {"agree": 2, "disagree": 0}, "on_each_pair's_order": {"agree": 1, "disagree": 0}, "mean_difference": -0.06, "mean_absolute_difference_as_percent_of_the_mean_size": 15.0, "mean_absolute_difference_in_changes_between_atoms_as_percent_of_their_mean_size": 15.0}}, "median minutes for one hole on 32 CPUs, with each functional starting from the last one's orbitals": {"PBEsol": 10.9, "r²SCAN": 5.7, "LAK": 5.4}, "run_times": ["single points of the ground state in VASP, in PBEsol, then r²SCAN, then LAK, 2 runs (300 to 301 atoms): 1,849 to 3,123 s each on 32 vCPUs (AMD EPYC, Intel Xeon).", "single points with a core hole in VASP, in PBEsol, then r²SCAN, then LAK, 6 runs (300 to 301 atoms): 761 to 1,782 s each on 32 vCPUs (AMD EPYC, Intel Xeon)."]}